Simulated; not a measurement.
{"formula": "NaLi2RuH5", "space_group": "Immm", "property": "electric field gradients and quadrupole couplings", "method": {"name": "r²SCAN", "program": "dft", "known_error": "In our tests on 74 crystals, 83 quadrupole couplings of various elements lay typically 10% from the measured ones, and within 25% four times in five, though small ones can be far off."}, "notes": ["The gradients are for atoms at rest. Vzz is the tensor's principal value of largest size. A coupling is the size of eQVzz/h, for the isotope's tabulated quadrupole moment Q (Stone, IAEA, INDC(NDS)-0833, 2021). A site's number counts its element's sites in the structure's order.", "Our tests had no ²H."], "values": {"sites": {"Na": {"Vzz_1e21_V_per_m2": 1.99, "asymmetry": 0.41, "Vzz_axis": "along c", "isotope": "23Na", "quadrupole_coupling_size_MHz": 4.99, "highest_NQR_line_MHz": 2.57}, "Li": {"Vzz_1e21_V_per_m2": 0.075, "asymmetry": 0.24, "isotope": "7Li", "quadrupole_coupling_size_MHz": 0.072, "highest_NQR_line_MHz": 0.036}, "Ru": {"Vzz_1e21_V_per_m2": 14.2, "asymmetry": 0.48, "isotope": "101Ru", "quadrupole_coupling_size_MHz": 158, "highest_NQR_line_MHz": 45.5}, "H1": {"Vzz_1e21_V_per_m2": 2.02, "asymmetry": 0.13, "isotope": "2H", "quadrupole_coupling_size_MHz": 0.14, "highest_NQR_line_MHz": 0.109}, "H2": {"Vzz_1e21_V_per_m2": 1.08, "asymmetry": 0.07, "isotope": "2H", "quadrupole_coupling_size_MHz": 0.075, "highest_NQR_line_MHz": 0.057}}}, "structure": {"cell": {"a": 3.425, "b": 5.103, "c": 9.325}, "sites": [["Na", "2a", 0, 0, 0], ["Li", "4j", 0.5, 0, 0.286], ["Ru", "2c", 0.5, 0.5, 0], ["H", "2d", 0.5, 0, 0.5], ["H", "8l", 0, 0.2318, 0.3669]], "relaxed_in": "r²SCAN", "starting_structure": "a calculated one from the Alexandria database"}, "ground_state": {"method": "r²SCAN", "program": "dft", "energy_above_hull_meV_per_atom": 32, "magnetic_order": "none"}, "notes_on_the_results": {"notes": ["The remaining notes are on the crystal's structure and ground state.", "At its size, the gap in r²SCAN is typically 20 to 40% too narrow, by our tests, and can be under half the real one."]}, "run_times": {"this_property": ["r²SCAN single point with electric field gradients (9 atoms, 480 k-points): 9 s on 4 vCPUs (Intel Xeon)."]}}